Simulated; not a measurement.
{"formula": "Cu2O3", "space_group": "Fdd2", "property": "spontaneous polarisation and its reversal", "method": {"name": "r²SCAN, by the Berry phase along a path from a relaxed non-polar structure, at 0 K", "program": "The DFT code, with our own scripts for that structure, the path, the branch and the barrier", "known_error": "In our tests on 22 ferroelectric phases, the polarisation at 0 K was typically 28% from the one measured at finite temperature and usually too high, by half or more in all five with barriers under 5 meV per atom. At worst it was 6.6 times the measured one in SrBi₂Ta₂O₉ and 3.5 times in Sn₂P₂S₆, or 1.9 and 2.3 times other published values, which we took up only after seeing those misses. No measurement tests the barrier or the field."}, "notes": ["The polarisation by this route is the change from the reference, a non-polar structure halfway to the reversed crystal, on the one branch that the Berry phase follows over 6 points of a path from there to the crystal, which are interpolated and not relaxed. It is the charge that this route carries, and one that moves other atoms, or turns whole molecules, can give another size or the opposite sign.", "The reference was relaxed with its symmetry held, and is given with its own axes, origin and order of sites.", "The search went on to far references, which take a large shear, or a shift of over 1.2 Å for some atom or 0.56 Å as a root mean square.", "References were sought only in the crystal's primitive cell. An antipolar order that needs a larger cell wasn't tried, and could lie far lower, even below the crystal."], "caution": "Some of these results are doubtful; see the notes after them.", "values": {"spontaneous_polarisation_μC_per_cm2": null, "switching_barrier_upper_bound_meV_per_atom": 86.3, "polar_well_depth_upper_bound_meV_per_atom": 33.7, "ideal_switching_field_upper_bound_MV_per_cm": null, "polarisation_by_this_route_μC_per_cm2": 11.5, "its_components_along_the_axes_μC_per_cm2": {"c": -11.5}, "quanta_between_branches_μC_per_cm2": {"c": 56.3}, "shifts_along_the_polarisation_Å": {"Cu": 0.15, "O1": -0.22, "O2": 0.11}, "reference_band_gap_eV": 0.19, "reference_energy_above_the_crystal_meV_per_atom": 33.7, "reference_structure": {"space_group": "C2/c", "cell": {"a": 4.46, "b": 9.935, "c": 5.551, "beta": 105.97}, "sites": [["Cu", "4c", 0.25, 0.25, 0], ["Cu", "4e", 0, 0.0075, 0.25], ["O", "4e", 0, 0.6529, 0.25], ["O", "8f", 0.0443, 0.12, 0.5253]]}}, "structure": {"cell": {"a": 9.577, "b": 11.875, "c": 3.446}, "sites": [["Cu", "16b", 0.1165, 0.2031, 0], ["O", "8a", 0, 0, 0.0763], ["O", "16b", 0.018, 0.3318, 0.1223]], "relaxed_in": "r²SCAN", "starting_structure": "a calculated one from the Alexandria database"}, "ground_state": {"method": "r²SCAN", "program": "dft", "energy_above_hull_meV_per_atom": 73, "magnetic_order": "none"}, "notes_on_the_results": {"notes": ["The polarisation is given as this route's and not as the crystal's, since the route carries so little charge for its barrier that a field is unlikely to drive it.", "The shifts of the crystal's sites run from the reference to the crystal, and are measured from the mean of the O atoms. The largest shift in any direction is 0.57 Å, of Cu.", "The path has a hump, 46% of the way from the crystal to the reference. It may be far smaller or absent on a better path, and another route could be easier. Without the hump, the barrier would be the reference's own height.", "No switching field is given, since the polarisation, as interpolated over 4 even steps, grows only slowly along part of the path, or falls there.", "The path has a gap at every point that was calculated.", "Another reference, in space group Fddd, lies 403 meV per atom above the crystal. It gives no polarisation, since it has no gap, or one under 0.15 eV, in r²SCAN (whose gaps are usually too narrow).", "A far one, in space group I-42d, lies 387 meV per atom above the crystal. It gives no polarisation, since it has no gap, or one under 0.15 eV, in r²SCAN (whose gaps are usually too narrow).", "A far one, in space group I222, lies 511 meV per atom above the crystal. It gives no polarisation, since it has no gap, or one under 0.15 eV, in r²SCAN (whose gaps are usually too narrow).", "The remaining notes are on the crystal's structure and ground state.", "In r²SCAN, a gap as narrow as this crystal's is often half the real one, or less."]}, "run_times": {"this_property": ["r²SCAN relaxation, 5 runs (10 atoms): from 6 s (160 k-points, 2 steps) to 14 s (1,280 k-points, 2 steps) on 16 vCPUs, summing to 48 s.", "r²SCAN relaxation, 4 runs (10 atoms): from 15 s (192 k-points, 9 steps) to 50 s (180 k-points, 18 steps) on 4 vCPUs (Intel Xeon), summing to 1.7 min.", "r²SCAN single point, 3 runs (10 atoms): from 19 s (360 k-points) to 30 s (864 k-points) on 4 vCPUs (Intel Xeon), summing to 70 s.", "r²SCAN single point with band energies (10 atoms, 245 k-points, bands at 296 k-points): 10 s on 16 vCPUs (AMD EPYC).", "r²SCAN single point with band energies, 2 runs (10 atoms, 245 k-points): 9 s (bands at 35 k-points) and 12 s (bands at 30 k-points) on 4 vCPUs (Intel Xeon).", "r²SCAN single point with Berry-phase polarisation, 5 runs (10 atoms, 9×9×9 k-mesh): 11 to 26 s each on 16 vCPUs, summing to 91 s.", "r²SCAN single point with Berry-phase polarisation (10 atoms, 9×9×9 k-mesh): 25 s on 4 vCPUs (Intel Xeon).", "The learned potential PET-OMat, screening of polarisation-switching paths (10 atoms, 2 paths): 10 s on 4 vCPUs (AMD EPYC).", "Together these used 55 vCPU-minutes."]}}